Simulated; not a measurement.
{"formula": "W2Se3S", "space_group": "P-6m2", "property": "point defect", "of": {"defect": "S vacancy"}, "method": {"name": "DD-RSH-CAM supercell at one k-point, with the atoms held where r²SCAN+rVV10 left them after a search in PBEsol, and corrected for its size", "program": "VASP 6.6.1, with our DFT code for the band gap and the permittivities, and pydefect 0.10.1 for the correction", "known_error": "Seven anion vacancies' levels were 0.2 eV from measured ones on average."}, "caution": "Some of these results are doubtful; see the notes after them.", "structure": {"cell": {"a": 3.265, "c": 25.983}, "sites": [["W", "1a", 0, 0, 0], ["W", "1b", 0, 0, 0.5], ["W", "2h", "1/3", "2/3", 0.2543], ["Se", "2g", 0, 0, 0.1897], ["Se", "2g", 0, 0, 0.3188], ["Se", "2h", "1/3", "2/3", 0.0646], ["S", "2h", "1/3", "2/3", 0.441]], "relaxed_in": "r²SCAN+rVV10", "starting_structure": "a calculated one from the Alexandria database"}, "values": {"stable_charges": null, "transition_levels": null}, "ground_state": {"method": "r²SCAN+rVV10", "program": "our DFT code", "energy_above_hull_meV_per_atom": 10, "magnetic_order": "none"}, "notes_on_the_results": {"notes": ["Charges from +2 to −2 were calculated, in a supercell of 108 atoms whose images lie 9.8 Å apart. There, at one mean-value k-point, away from Γ, VASP relaxed nine defect structures with PBEsol, and then, with r²SCAN+rVV10, the best at each charge that the defect held. A relaxation stops, often at its first step in the second functional, once it is predicted to gain under 4 meV more in the first or 8 meV in the second, and that gain is counted. One that runs out of steps may have up to 50 meV left. The size correction (after Kumagai and Oba) uses a static permittivity taken as 6.2 to 14.4 by axis. In our DFT code's perturbation theory with r²SCAN a polar vibration is too near zero in frequency to fix the permittivity, and that vibration is taken as real and very soft.", "VASP then ran DD-RSH-CAM on three of the defect's structures and on the perfect cell, with the atoms held. Those are the states that were stable in r²SCAN or might become so, and the hybrid hasn't tested any other charge. The valence-band top is the perfect cell's highest level, moved by r²SCAN's step from its k-point to the true top, and the gap of 1.0 eV is DD-RSH-CAM's by our DFT code. These values leave out spin–orbit coupling, which narrows the ground state's gap by 0.07 eV. DD-RSH-CAM's share of exact exchange falls from 100% at short range to 9% at long range, which is the inverse of the crystal's electronic permittivity, and is half way between at 0.4 Å. Where a band edge is made of d levels whose shell isn't full, DD-RSH-CAM's gap can be far too wide: by 1 to 3 eV in the monoxides from MnO to NiO (Liu et al., 2020, J. Phys.: Condens. Matter 32, 015502). In our tests it is 0.7 eV too wide in TiO₂, whose shell is empty, and in LiCoO₂, whose cobalt has no moment, it is 6.5 eV where HSE06 gives 4.2.", "Its levels in DD-RSH-CAM aren't settled, since not every run finished soundly.", "Counting from the valence-band top, the study from r²SCAN+rVV10's energies, in HSE06's gap of 0.9 eV, has (0/−1) at 0.81 eV. That puts (0/−1) 0.11 eV below HSE06's conduction-band bottom.", "These further numbers aren't settled. By DD-RSH-CAM's own states, at 0 and −1, (0/−1) lies 0.02 eV below the conduction-band bottom.", "The remaining notes are on the crystal's structure and ground state.", "At its size, the gap in r²SCAN+rVV10 is typically 20 to 40% too narrow, by our tests, and can be under half the real one."]}, "run_times": {"this_property": ["Our DFT code, r²SCAN DFPT permittivity and Born charges with their ground state (12 atoms, 288 k-points, 288-point k-mesh for the density and further k-points of its own for the field's response): 61 s on 16 vCPUs (AMD EPYC).", "Our DFT code, RPA@r²SCAN dielectric matrix at one q-point with its ground state (12 atoms, 9 k-points, 1,001 empty bands, 150 eV screening cutoff): 40 s on 16 vCPUs (AMD EPYC).", "Our DFT code, DD-RSH-CAM single point, 2 runs (12 atoms, 128 k-points): 91 s to 1.7 min each on 16 vCPUs (AMD EPYC).", "Our DFT code, DD-RSH-CAM's screened stand-in single point with band energies (12 atoms, 128 k-points, bands at 2 k-points): 2.3 min on 16 vCPUs (AMD EPYC).", "Our DFT code, r²SCAN single point, 2 runs (12 atoms): 10 s (49 k-points) and 23 s (288 k-points) on 4 vCPUs (AMD EPYC).", "Our DFT code, r²SCAN single point with band energies (12 atoms, 200 k-points, bands at 79 k-points): 15 s on 16 vCPUs (AMD EPYC).", "Our DFT code, r²SCAN single point with band energies, 2 runs (12 atoms): 16 s (200 k-points, bands at 25 k-points) and 19 s (162 k-points, bands at 4 k-points) on 4 vCPUs (AMD EPYC).", "Our DFT code, HSE06 single point with band energies (12 atoms, 128 k-points, bands at 2 k-points): 1.8 min on 16 vCPUs (AMD EPYC).", "Our DFT code, HSE06 single point (12 atoms, 128 k-points): 78 s on 16 vCPUs (AMD EPYC).", "Our DFT code, r²SCAN DFPT Γ-point phonons, permittivity and Born charges with their ground state (12 atoms, 288 k-points, 288-point k-mesh for the density and further k-points of its own for the field's response): 2.3 min on 16 vCPUs (AMD EPYC).", "pydefect, finite-size charge corrections, 10 runs: 2 to 4 s each on 4 vCPUs (AMD EPYC), summing to 28 s.", "Its runs, timed or not, include those on the perfect crystal, and the semilocal search for the defect's structures."]}}